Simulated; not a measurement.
{"formula": "BiCu2InSe4", "space_group": "I-42m", "property": "effective masses", "method": {"name": "r²SCAN+rVV10 without spin–orbit coupling or phonons, as the bare bands' conductivity masses, averaged over each edge's carriers at 300 K", "program": "The DFT code and BoltzTraP2 26.3.1", "known_error": "Without spin–orbit coupling, masses in compounds of Tl, Pb, Bi, Po or At can be far off, and in our tests on two lead chalcogenides were about four times the measured ones or more."}, "notes": ["A carrier's mass is the harmonic mean over directions.", "The distance to the next band is the least at one k-point, among the states within 0.1 eV of the edge.", "Spin–orbit coupling on its heavy atoms can change the masses markedly.", "Coordinates of k are in the reciprocal axes of the conventional cell.", "The remaining notes are on the crystal's structure and ground state.", "r²SCAN+rVV10 puts Cu's and Ag's filled d levels too high, so such a compound's gap is typically 0.6 to 1.1 eV too narrow, and can close.", "With spin–orbit coupling a gap in r²SCAN+rVV10 is usually too narrow, so it needn't be nearer the real one than the gap without."], "caution": "Some of these results are doubtful; see the notes after them.", "structure": {"cell": {"a": 5.967, "c": 11.597}, "sites": [["Bi", "2a", 0, 0, 0], ["Cu", "4d", 0, 0.5, 0.25], ["In", "2b", 0, 0, 0.5], ["Se", "8i", 0.233, 0.233, 0.3522]], "relaxed_in": "r²SCAN+rVV10", "starting_structure": "a calculated one from the Alexandria database"}, "values": {"electron_mass_mₑ": 0.66, "electron_masses_by_direction_mₑ": {"in the ab plane": 0.47, "along c": 3.4}, "electron_density_of_states_mass_mₑ": 1.2, "effective_density_of_conduction_states_at_300_K_per_cm3": 3.4e+19, "conduction_bottom_at": "near k = (0, 0, 0.77)", "distance_to_the_next_conduction_band_eV": 0.24, "hole_mass_mₑ": 1.4, "hole_masses_by_direction_mₑ": {"in the ab plane": 1.4, "along c": 1.5}, "hole_density_of_states_mass_mₑ": 4.3, "effective_density_of_valence_states_at_300_K_per_cm3": 2.2e+20, "valence_top_at": "near k = (0.36, 0, 1)", "distance_to_the_next_valence_band_eV": 0.0}, "ground_state": {"method": "r²SCAN+rVV10", "program": "dft", "energy_above_hull_meV_per_atom": 90, "magnetic_order": "none"}, "notes_on_the_results": {"notes": ["HSE06 puts the conduction bottom near k = (0, 0, 0.67), so the electrons' masses may differ from these.", "HSE06 puts the valence top at zone-boundary point k = (0.5, 0, 0.5), so the holes' masses may differ from these."]}, "run_times": {"this_property": ["r²SCAN+rVV10 single point with band energies, 2 runs (8 atoms, 147 k-points): 11 s (bands at 1 k-point) and 16 s (bands at 30 k-points) on 4 vCPUs (AMD EPYC).", "r²SCAN+rVV10 single point with band energies, 5 runs (8 atoms, 147 k-points): from 11 s (bands at 190 k-points) to 27 s (bands at 320 k-points) on 16 vCPUs (AMD EPYC), summing to 88 s.", "BoltzTraP2, band interpolation and Boltzmann transport (8 atoms, 6 bands, 520 irreducible k-points): 14 s on 4 vCPUs (AMD EPYC).", "Together these used 26 vCPU-minutes."]}}